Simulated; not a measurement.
{"formula": "CuGaTe2", "space_group": "I-42d", "property": "relaxed structure and ground state", "method": {"name": "PBE+D3", "program": "dft", "in_general": "The crystal is relaxed with density functional theory in a plane-wave PAW code, using PBE+D3, with spin. That is PBE, a GGA functional, with the D3(BJ) correction for dispersion forces. DFT starts from a learned potential's guess (PET-MAD or PET-OMat) where that lies near the starting structure, and from the starting structure too where the guess goes far. A few collinear magnetic orders are tried wherever a moment survives, and the relaxation keeps the starting symmetry unless such an order lowers it. All this is at 0 K, for perfectly ordered crystals, without zero-point energy, spin–orbit coupling or a Hubbard U.", "caveats": ["Spin–orbit coupling, which is left out, may narrow or close this gap. In our tests on 257 tellurides, pooled over methods from PBE and r²SCAN to hybrids and G₀W₀, it took 0.2 eV off the gap in the median, and up to 0.6."]}, "structure": {"cell": {"a": 6.005, "c": 11.982}, "sites": [["Cu", "4a", 0, 0, 0], ["Ga", "4b", 0, 0, 0.5], ["Te", "8d", 0.2366, 0.25, 0.125]], "relaxed_in": "PBE+D3", "starting_structure": "a calculated one from the Materials Project", "before_relaxation": {"space_group": "I-42d", "cell": {"a": 6.025, "c": 12.025}, "sites": [["Cu", "4a", 0, 0, 0], ["Ga", "4b", 0, 0, 0.5], ["Te", "8d", 0.2386, 0.25, 0.125]]}}, "values": {"volume_Å3_per_atom": 27.01, "density_g_per_cm3": 5.97, "formation_energy_eV_per_atom": -0.201, "band_gap_eV": 0.37, "least_direct_gap_eV": 0.37, "magnetic_order": "none"}, "measured": ["Measured at an unlisted temperature: a = 5.994 Å and c = 11.910 Å (Hahn et al., Zeitschrift für anorganische und allgemeine Chemie 271, 153, 1953; COD 1542204). The relaxed volume is 1.0% larger. Only the cell is compared, since that entry's coordinates are uncertain."], "notes_on_the_results": {"notes": ["Relaxed CuGaTe₂: space group I-42d, 8 atoms in the primitive cell, 27.01 Å³ per atom, 5.97 g/cm³", "Neighbours: Cu has 4 Te at 2.55 Å [CuTe₄ tetrahedron]. Ga has 4 Te at 2.65 Å [GaTe₄ tetrahedron]. Te has 2 Cu at 2.55 Å and 2 Ga at 2.65 Å.", "Formation energy: −0.201 eV per atom, from fcc Cu (space group Fm-3m), α-Ga (space group Cmce) and trigonal Te (space group P3_121).", "Magnetism: no moments survive from a start with parallel spins.", "Band gap (PBE+D3): 0.37 eV, direct, at Γ. Spin–orbit coupling, which is left out, may narrow or close this gap. In our tests on 257 tellurides, pooled over methods from PBE and r²SCAN to hybrids and G₀W₀, it took 0.2 eV off the gap in the median, and up to 0.6."]}, "run_times": {"this_calculation": ["PBE+D3 single point, 5 runs (8 atoms): from 3 s (75 k-points, light settings) to 16 s (75 k-points, spin-polarised) on 4 vCPUs (AMD EPYC), summing to 39 s.", "PBE+D3 relaxation (8 atoms, 5×5×5 k-mesh, 4 steps): 27 s on 4 vCPUs (AMD EPYC).", "PBE+D3 single point with band energies, 3 runs (8 atoms, 5×5×5 k-mesh): from 6 s (bands at 3 k-points) to 19 s (bands at 70 k-points) on 4 vCPUs (AMD EPYC), summing to 33 s.", "s-dftd3, D3 dispersion energies at several volumes (8 atoms): 1 s on 4 vCPUs (Intel Xeon).", "Together these used 6.7 vCPU-minutes."]}}